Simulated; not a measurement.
{"formula": "HfSnS3", "space_group": "Pnma", "property": "vacancy", "of": {"defect": "S vacancy", "site": ["S", "4c", 0.2691, 0.25, 0.2158], "charge": 0}, "method": {"name": "r²SCAN+rVV10 supercell, relaxed in a fixed cell", "program": "dft", "known_error": "In 25 pure metals the vacancy's energy was 0.3 eV from the measured one on average and up to 1.1 eV off, and five vacancies other than O's in compounds with a gap were 0.2 to 1.1 eV too low; no alloy or metallic compound was checked, and of magnetic compounds only two oxides, whose O vacancies were 0.3 and 0.9 eV too high."}, "notes": ["It is in a supercell of 80 atoms that repeats every 11.8 Å.", "In the compound the chemical potential of S is at most its element's, and wherever it is lower, the vacancy costs less by as much.", "Only the neutral defect was calculated, though in a crystal with a gap a charged one may cost less.", "An element's sites are numbered in the order in which the structure lists them.", "The values leave out spin–orbit coupling.", "The remaining notes are on the crystal's structure and ground state.", "The gap in r²SCAN+rVV10 is typically 20 to 30% too narrow, by our tests."], "structure": {"cell": {"a": 9.232, "b": 3.694, "c": 13.888}, "sites": [["Hf", "4c", 0.1604, 0.25, 0.0498], ["Sn", "4c", 0.0439, 0.25, 0.6712], ["S", "4c", 0.0142, 0.25, 0.8933], ["S", "4c", 0.1723, 0.25, 0.4942], ["S", "4c", 0.2691, 0.25, 0.2158]], "relaxed_in": "r²SCAN+rVV10", "starting_structure": "a measured one from the Crystallography Open Database"}, "values": {"formation_energy_with_its_atom_put_in_its_element_eV": 2.9, "the_same_with_no_atom_moved_eV": 3.32, "element_as": "orthorhombic S₈ (space group Fddd)", "change_of_net_moment_muB": 0.0}, "ground_state": {"method": "r²SCAN+rVV10", "program": "dft", "energy_above_hull_meV_per_atom": 0, "magnetic_order": "none"}, "notes_on_the_results": {"notes": ["Of the sites that DFT relaxed, the cheapest is S3.", "Relaxing moves the nearest atoms: 1 Hf by 0.24 Å outwards; 2 Sn by 0.25 Å inwards. The only distance that shortens by 0.4 Å or more, to under 3.6 Å, is Sn–Sn, from 3.69 to 3.17 Å.", "The crystal's gap in r²SCAN+rVV10 is 1.26 eV, and the vacancy leaves 2.0 electrons in it, about 0.6 eV above the valence band.", "A learned potential (PET-OMat) gave DFT its first guesses, and found no other low minimum by pushing the atoms around this vacancy. From the undistorted crystal, DFT reached the same energy. Also relaxed: S2 from the undistorted crystal, 0.75 eV higher (its largest move is Sn's 0.78 Å, its shortest new contact is Hf–Sn at 3.25 Å and its highest filled level lies about 0.7 eV above the valence band); S2 from its first guess, 1.19 eV higher (its largest move is Sn's 0.49 Å, its shortest new contact is S–Sn at 2.66 Å and its highest filled level lies about 1.2 eV above the valence band); S1, 1.51 eV higher (its largest move is Hf's 0.36 Å and its highest filled level lies about 1.3 eV above the valence band)."]}, "run_times": {"this_property": ["The learned potential PET-OMat, relaxations of a supercell with a vacancy (79 atoms, 3 defect positions): 41 s on 16 vCPUs (AMD EPYC).", "r²SCAN+rVV10 relaxation in a fixed cell, 9 runs (4 k-points): from 35 s (80 atoms, 5 steps) to 70 s (79 atoms, spin-polarised, 5 steps) on 16 vCPUs (AMD EPYC), summing to 6.9 min.", "r²SCAN+rVV10 single point, 18 runs (79 atoms): from 23 s (4 k-points) to 58 s (4 k-points, spin-polarised) on 16 vCPUs (AMD EPYC), summing to 12 min.", "r²SCAN+rVV10 single point (20 atoms, 32 k-points): 19 s on 4 vCPUs (AMD EPYC).", "Together these used 5.3 vCPU-hours.", "Its runs, timed or not, include those on the perfect crystal, but not any shared ones behind its element's energy."]}}